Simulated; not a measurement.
{"formula": "Cu3(PF6)F6", "space_group": "Im-3m", "property": "orbital make-up of the electronic states", "method": {"name": "r²SCAN, with Löwdin's projections of the states", "program": "our DFT code", "known_error": "In our tests on 61 crystals, our DFT code and VASP agreed within 0.05 eV on a centre and 1 point on a share nine times in ten, but another choice of orbitals often changes a share by 10 to 60% of itself, and typically moves a centre by 0.1 eV, or by 0.3 for an early metal's d and 0.7 for a metal's p."}, "notes": ["Our DFT code projects the states on free atoms' orbitals, made orthogonal by Löwdin's method, and our own script averages over energy, so counts and shares are approximate.", "A shell's centre is the mean energy of the middle 80% of its filled states, over all its element's atoms, and its marks are the means around their 10% and 90% points. Its count includes its share of the bonds, so a formally empty shell has one too.", "What a shell has below the lowest energy that is counted, as in the 2s bands of N, O and F, is left out, so its count can be short.", "Energies are from the Fermi level, and states are counted down to −12 eV. A shell may have gaps between its marks, so its centre is a mean and needn't be a level. Weight in a distant band can pull a mark far out, and the centre too.", "Densities of states are of both spins, and are converged to about 5%, except beside narrow peaks and in dips. Those at the Fermi level are averaged over about 0.1 eV, so beside a steep edge they take in its tail.", "The rest of the states lies in shells that aren't named, such as most elements' outer s, or in no orbital, as between the atoms. Most metals' empty p shells aren't projected on, so their neighbours' counts and shares take in part of that weight.", "The remaining notes are on the crystal's structure and ground state.", "Without a U, r²SCAN can turn an insulating oxide or halide with moments into a metal.", "r²SCAN can give a metal moments that are too large, or that the real one lacks, and can choose the wrong order."], "values": {"filled_shells": {"Cu 3d": {"electrons_per_atom": 8.9, "centre_eV": -2.44, "lower_mark_eV": -5.1, "upper_mark_eV": -0.8}, "P 3p": {"electrons_per_atom": 0.8, "centre_eV": -8.33, "lower_mark_eV": -8.5, "upper_mark_eV": -6.1}, "F 2p": {"electrons_per_atom": 5.6, "centre_eV": -3.81, "lower_mark_eV": -7.0, "upper_mark_eV": -1.4}}, "states_at_the_fermi_level_per_eV_per_atom": 0.52, "mean_states_per_eV_per_atom_in_ranges_from_the_fermi_level": {"−1.5 to 0 eV": 0.68, "−0.3 to 0 eV": 0.3, "0 to 0.3 eV": 0.21, "0 to 1.5 eV": 0.073}, "shares_at_the_fermi_level_percent": {"Cu 3d": 76, "F 2p": 19, "the rest": 5}, "states_at_the_fermi_level_per_eV_per_atom_of_its_element": {"Cu 3d": 2.12, "P 3p": 0.025, "F 2p": 0.13}}, "structure": {"cell": {"a": 7.516}, "sites": [["Cu", "6b", 0, 0.5, 0.5], ["P", "2a", 0, 0, 0], ["F", "12d", 0.25, 0, 0.5], ["F", "12e", 0.214, 0, 0]], "relaxed_in": "r²SCAN", "starting_structure": "a calculated one from the Materials Project"}, "ground_state": {"method": "r²SCAN", "program": "our DFT code", "energy_above_hull_meV_per_atom": 56, "magnetic_order": "antiferromagnetic"}, "notes_on_the_results": {"notes": ["Within 1.5 eV of the Fermi level the density of states, per eV and atom and averaged over about 0.1 eV, is highest (2.16) at −1.05 eV. It stays above half of that from −1.23 to −0.88 eV. Unaveraged, it is under 0.002, as in a gap or a very light band, from about +0.13 to +1.33 eV.", "The remaining notes are on the crystal's structure and ground state.", "The ground state's Fermi level lies about 0.1 eV below a gap of about 1.2 eV, with 2 holes between them for every 32 atoms."]}, "run_times": {"this_property": ["Our DFT code, r²SCAN single point with density of states (32 atoms, 5×5×5 k-mesh, 9×9×9 k-mesh for the density of states, spin-polarised): 39 s on 16 vCPUs (AMD EPYC)."]}}